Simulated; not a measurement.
{"formula": "Na14Mg2Te9", "space_group": "P-3", "property": "point defect", "of": {"defect": "Co on Mg's site"}, "method": {"name": "DD-RSH-CAM supercell at one k-point, with the atoms held where r²SCAN+rVV10 left them after a search in PBEsol, and corrected for its size", "program": "VASP 6.6.1, with our DFT code for the band gap and the permittivities, and pydefect 0.10.1 for the correction", "known_error": "Only four levels of V to Ni in semiconductors were checked, which were 0.5 eV from measured ones on average and up to 1.2."}, "notes": ["Charges from +3 to −1 were calculated, in a supercell of 75 atoms whose images lie 15.1 Å apart. There, at one mean-value k-point, away from Γ, VASP relaxed 24 defect structures with PBEsol, and then, with r²SCAN+rVV10, the best at each charge that the defect held. A relaxation stops, often at its first step in the second functional, once it is predicted to gain under 4 meV more in the first or 8 meV in the second, and that gain is counted. One that runs out of steps may have up to 50 meV left. The size correction (after Kumagai and Oba) uses a static permittivity of 6.5 to 6.7 by axis.", "Where Co has a partly filled d or f shell, its levels are less sure, since its structures and spins come from semilocal functionals, and a hybrid too can misplace such a shell.", "Only the nearest neighbours are listed, so longer bonds may be left out.", "The remaining notes are on the crystal's structure and ground state.", "The gap in r²SCAN+rVV10 is typically 20 to 30% too narrow, by our tests.", "With spin–orbit coupling a gap in r²SCAN+rVV10 is usually too narrow, so it needn't be nearer the real one than the gap without."], "caution": "Some of these results are doubtful; see the notes after them.", "values": {"host_band_gap_eV": 4.02, "stable_charges": [0], "transition_levels": []}, "structure": {"cell": {"a": 8.786, "c": 12.303}, "sites": [["Na", "2c", 0, 0, 0.251], ["Na", "6g", 0.0241, 0.3498, 0.0891], ["Na", "6g", 0.0538, 0.682, 0.4078], ["Mg", "2d", "1/3", "2/3", 0.7422], ["Te", "1a", 0, 0, 0], ["Te", "2d", "1/3", "2/3", 0.9715], ["Te", "6g", 0.0465, 0.6938, 0.6629]], "relaxed_in": "r²SCAN+rVV10", "starting_structure": "a calculated one from the Alexandria database"}, "ground_state": {"method": "r²SCAN+rVV10", "program": "our DFT code", "energy_above_hull_meV_per_atom": 7, "magnetic_order": "none"}, "notes_on_the_results": {"notes": ["VASP then ran DD-RSH-CAM on five of the defect's structures and on the perfect cell, with the atoms held. Those are the states that were stable in r²SCAN or might become so, with any other spin that lay lowest in PBEsol but that neither of the two could hold, and the hybrid hasn't tested any other charge. The valence-band top is the perfect cell's highest level, moved by r²SCAN's step from its k-point to the true top, and the gap of 4.0 eV is DD-RSH-CAM's by our DFT code. These values leave out spin–orbit coupling, which narrows the ground state's gap by 0.23 eV. DD-RSH-CAM's share of exact exchange falls from 100% at short range to 26% at long range, which is the inverse of the crystal's electronic permittivity, and is half way between at 0.5 Å.", "The defect is neutral at every Fermi level, with no level found in the gap. No positive state was found to be stable in the gap (though the crossing (+1/0) lies only 0.05 eV inside the valence band). No negative state was found to be stable in the gap (though the crossing (0/−1) lies only 0.45 eV inside the conduction band).", "Counting from the valence-band top, the study from r²SCAN+rVV10's energies, in HSE06's gap of 3.0 eV, has (+1/0) at 0.36 eV; (0/−1) at 2.57 eV. That puts (+1/0) 2.67 eV and (0/−1) 0.46 eV below HSE06's conduction-band bottom.", "At a charge of 0, with three unpaired electrons and 99% of the atoms' spin on one Co, it has 4 Te at 2.71 Å, where Mg had 4 Te at 2.82 Å.", "At a charge of +1, DD-RSH-CAM leaves a force of 0.8 eV/Å, net of any in the perfect cell, on an atom of a localised state that misses being stable by 0.05 eV, so that state might gain up to some tenths of an eV by relaxing.", "The remaining notes are on the crystal's structure and ground state.", "The ground state's band edges weren't searched for again with spin–orbit coupling, so its gap with that may be too wide."]}, "run_times": {"this_property": ["Our DFT code, r²SCAN DFPT permittivity and Born charges with their ground state (25 atoms, 18 k-points, further k-points of its own for the field's response): 67 s on 16 vCPUs (Intel Xeon).", "Our DFT code, RPA@r²SCAN dielectric matrix at one q-point with its ground state (25 atoms, 1 k-point, 3,431 empty bands, 100 eV screening cutoff): 4.2 min on 16 vCPUs (Intel Xeon).", "Our DFT code, DD-RSH-CAM single point (25 atoms, 18 k-points): 3.7 min on 32 vCPUs (Intel Xeon).", "Our DFT code, DD-RSH-CAM's screened stand-in single point with band energies (25 atoms, 18 k-points, bands at 2 k-points): 4.2 min on 32 vCPUs (Intel Xeon).", "Our DFT code, r²SCAN single point (25 atoms, 18 k-points): 22 s on 4 vCPUs (Intel Xeon).", "Our DFT code, r²SCAN single point (25 atoms, 48 k-points): 14 s on 16 vCPUs (Intel Xeon).", "Our DFT code, r²SCAN single point with band energies, 3 runs (25 atoms): from 15 s (24 k-points, bands at 4 k-points) to 28 s (18 k-points, bands at 37 k-points) on 16 vCPUs (Intel Xeon), summing to 67 s.", "Our DFT code, HSE06 single point with band energies (25 atoms, 18 k-points, bands at 2 k-points): 3.5 min on 32 vCPUs (Intel Xeon).", "Our DFT code, r²SCAN DFPT Γ-point phonons, permittivity and Born charges with their ground state (25 atoms, 18 k-points, further k-points of its own for the field's response): 3.1 min on 16 vCPUs (Intel Xeon).", "pydefect, finite-size charge corrections, 30 runs: 2 to 4 s each on 4 vCPUs, summing to 72 s.", "Its runs, timed or not, include those on the perfect crystal, and the semilocal search for the defect's structures."]}}